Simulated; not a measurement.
{"material": "amorphous BNbO₄ on GaN", "family": "amorphous insulators on GaN and silicon carbide", "design": {"channel": "GaN", "host": "B", "guest": "Nb", "share": 0.5, "nitrogen": 0}, "what": "one cell of amorphous BNbO₄", "formula": "Nb18B18O72", "method": "Quenched from the melt with the learned potential PET-MAD, which also gave the vibrations, and relaxed with its cell in r²SCAN (our DFT code). The gap with vibrations is from one snapshot, so its difference from the gap at rest is noisy. A gap is at Γ. It passes over one filled level for every 20 anions, and up to as many empty ones that are spread over fewer than ten atoms. The number of empty levels that are passed over is 0 in r²SCAN, 0 in HSE06, and in dielectric-dependent PBE0 0 at rest and 4 in the snapshot. So those four gaps may not all end on the same level. With no empty level passed over in each, and the same filled ones, the gaps would be 3.88, 4.95, 6.29 and 5.80 eV. Our DFT code is version 0.2.0, and VASP is version 6.6.1, in our patched build r10. PET-MAD gives forces in two ways, as the gradient of its energy and by a quicker direct prediction, which needn't agree with it. This cell was quenched with the gradient, and the glasses in the method's own check against measurements with the direct forces. The optical permittivity is from r²SCAN in VASP.", "check_against_measurements": {"summary": "Barriers for holes were compared with 18 photoemission values from three groups, mostly of simple oxides on GaN. A change of insulator within one group's values was 0.63 eV off, against 1.03 eV for predicting no change, but among the metal oxides alone it was hardly better than predicting no change. Barriers for electrons failed the same check (1.6 eV off, no better than no change), and oxynitrides, the interface's own dipole and the other properties are unchecked.", "properties": {"barrier for holes": {"bar": "missed, with an error in a change of 0.63 eV, where 0.5 was allowed and predicting no change gives 1.03", "least_change_taken_as_resolved": "0.65 eV"}}, "failed": {"barrier for electrons": "an error in a change of 1.63 eV, against a bar of 0.50 and 1.60 for predicting no change"}}, "known_limit": "Against 12 measured cases on GaN and SiC, ten of this method's conduction edges were within about 0.8 eV, as often high as low. MgO's was about 3 eV too low, and that of an oxide of Al and Ti 1.5 eV too high. So a change in the barrier for electrons between insulators was no better than predicting none.", "caveats": ["By our own rule, a cell is partly crystallised if its cations' strongest Bragg peak is over half a perfect crystal's. Glassy ones have 0.15 to 0.4 of it, and some lie between.", "The hybrid's gaps of these glasses can miss those of real films by about 2 eV either way. Silica's is 9.9 eV against a measured 8.9 (Afanas'ev and Stesmans, 2000), and MgO's barriers on GaN are 2.3 eV for holes and 0.1 for electrons, against a measured 1.2 and 2.8 (Supardan and colleagues, 2019)."], "quench_ps": 14.1, "partly_crystallised": false, "density_g_cm3": 3.051, "optical_permittivity_zz": 3.221, "gap_ev": {"r2scan": 3.876, "hse06": 4.951, "dielectric_dependent_pbe0": 6.288, "dielectric_dependent_pbe0_with_vibrations": 6.219}, "cations": {"B": {"anions_around": 3.0, "median_bond_angstrom": 1.368}, "Nb": {"anions_around": 5.278, "median_bond_angstrom": 1.938}}, "largest_force_left_ev_angstrom": 0.574, "structure_from_learned_potential": {"lattice_angstrom": [[12.126, 0.0, 0.0], [0.0, 12.126, 0.0], [0.0, 0.0, 12.126]], "sites_fractional": [["O", 0.4458, 0.9638, 0.5368], ["B", 0.1939, 0.004, 0.0983], ["O", 0.8305, 0.3257, 0.2977], ["O", 0.413, 0.6765, 0.8181], ["Nb", 0.4079, 0.8787, 0.4315], ["B", 0.9402, 0.0097, 0.3949], ["O", 0.6901, 0.1206, 0.4557], ["O", 0.989, 0.4572, 0.4091], ["B", 0.9923, 0.9126, 0.5756], ["O", 0.6364, 0.7967, 0.9864], ["O", 0.288, 0.7414, 0.1935], ["O", 0.886, 0.6845, 0.3363], ["Nb", 0.4132, 0.9863, 0.892], ["O", 0.9346, 0.1142, 0.3532], ["O", 0.7464, 0.0782, 0.0972], ["O", 0.2536, 0.0658, 0.17], ["B", 0.3381, 0.6609, 0.1317], ["B", 0.747, 0.3893, 0.3436], ["O", 0.5372, 0.039, 0.8149], ["O", 0.665, 0.2299, 0.8893], ["O", 0.637, 0.5201, 0.6201], ["O", 0.5627, 0.5237, 0.405], ["O", 0.6479, 0.665, 0.8242], ["O", 0.0161, 0.6847, 0.8288], ["O", 0.2101, 0.8917, 0.094], ["B", 0.3294, 0.4572, 0.1696], ["Nb", 0.7991, 0.8186, 0.286], ["O", 0.9855, 0.9933, 0.4963], ["O", 0.8358, 0.3765, 0.0481], ["O", 0.9035, 0.9211, 0.3325], ["O", 0.4418, 0.8472, 0.923], ["O", 0.9322, 0.052, 0.0416], ["O", 0.2764, 0.4045, 0.254], ["Nb", 0.5434, 0.4143, 0.5218], ["Nb", 0.9439, 0.2689, 0.3882], ["Nb", 0.001, 0.6217, 0.4119], ["O", 0.7211, 0.4867, 0.2923], ["O", 0.6961, 0.818, 0.4064], ["O", 0.0456, 0.869, 0.8799], ["O", 0.1245, 0.0505, 0.0223], ["Nb", 0.7102, 0.4591, 0.9854], ["O", 0.5696, 0.0569, 0.1747], ["B", 0.8928, 0.7232, 0.6048], ["O", 0.2666, 0.6457, 0.5939], ["O", 0.4112, 0.1977, 0.2735], ["O", 0.1323, 0.5816, 0.329], ["O", 0.3294, 0.5007, 0.7791], ["O", 0.1603, 0.8588, 0.2787], ["Nb", 0.9888, 0.3701, 0.0541], ["B", 0.5202, 0.3744, 0.1399], ["O", 0.0816, 0.7613, 0.4288], ["Nb", 0.1159, 0.9792, 0.7939], ["Nb", 0.5164, 0.6889, 0.9413], ["B", 0.2209, 0.8299, 0.1887], ["O", 0.1144, 0.4914, 0.7011], ["O", 0.6954, 0.4456, 0.8372], ["Nb", 0.7656, 0.7149, 0.0018], ["Nb", 0.1534, 0.4286, 0.3526], ["O", 0.4816, 0.5297, 0.9085], ["B", 0.6417, 0.5555, 0.3342], ["O", 0.8865, 0.2588, 0.5274], ["O", 0.4705, 0.312, 0.4208], ["Nb", 0.7252, 0.2188, 0.5506], ["Nb", 0.6826, 0.1069, 0.8236], ["O", 0.7877, 0.0313, 0.9134], ["O", 0.7099, 0.9264, 0.2133], ["O", 0.8772, 0.4987, 0.7381], ["Nb", 0.7225, 0.5717, 0.7309], ["B", 0.4059, 0.5629, 0.8319], ["O", 0.0949, 0.2777, 0.3613], ["O", 0.0421, 0.4503, 0.9296], ["B", 0.4748, 0.2839, 0.3152], ["O", 0.5455, 0.3334, 0.2424], ["O", 0.2915, 0.5588, 0.1389], ["O", 0.6019, 0.3792, 0.0644], ["Nb", 0.0085, 0.5323, 0.7999], ["B", 0.1665, 0.8168, 0.3851], ["O", 0.2741, 0.997, 0.8202], ["B", 0.6749, 0.0201, 0.1619], ["B", 0.9755, 0.7822, 0.8735], ["B", 0.6131, 0.7461, 0.3805], ["O", 0.8017, 0.6927, 0.6607], ["O", 0.414, 0.4574, 0.5835], ["O", 0.046, 0.4157, 0.1798], ["O", 0.5082, 0.7564, 0.4145], ["B", 0.0276, 0.1087, 0.0318], ["O", 0.8704, 0.7908, 0.9098], ["O", 0.7019, 0.3587, 0.4421], ["Nb", 0.2664, 0.5107, 0.6315], ["O", 0.0481, 0.1023, 0.8081], ["O", 0.41, 0.0608, 0.0256], ["O", 0.4108, 0.9535, 0.2923], ["O", 0.43, 0.6835, 0.0728], ["B", 0.8226, 0.0544, 0.0182], ["O", 0.075, 0.925, 0.6524], ["O", 0.9607, 0.6412, 0.5637], ["O", 0.6484, 0.6665, 0.3051], ["O", 0.2135, 0.4339, 0.4909], ["O", 0.2574, 0.8417, 0.4473], ["O", 0.0295, 0.2212, 0.0381], ["O", 0.6439, 0.5973, 0.0332], ["Nb", 0.4127, 0.0703, 0.1909], ["O", 0.9138, 0.833, 0.5859], ["O", 0.7472, 0.1331, 0.6851], ["O", 0.8321, 0.5749, 0.961], ["O", 0.4175, 0.4125, 0.1157], ["O", 0.5969, 0.2938, 0.608], ["O", 0.8193, 0.7527, 0.1412]]}, "structure_after_r2scan": {"lattice_angstrom": [[12.045, -0.072, -0.301], [-0.072, 11.625, -0.255], [-0.301, -0.255, 11.749]], "sites_fractional": [["O", 0.4623, 0.9795, 0.6107], ["B", 0.1388, 0.9785, 0.1657], ["O", 0.8234, 0.336, 0.2791], ["O", 0.3874, 0.7198, 0.8294], ["Nb", 0.4147, 0.9015, 0.4904], ["B", 0.9426, 0.0123, 0.394], ["O", 0.6928, 0.1234, 0.4319], ["O", 0.0012, 0.4456, 0.4137], ["B", 0.9959, 0.9189, 0.5789], ["O", 0.6909, 0.801, 0.9735], ["O", 0.3251, 0.8243, 0.1571], ["O", 0.8945, 0.6736, 0.3785], ["Nb", 0.4394, 0.0167, 0.8855], ["O", 0.9318, 0.116, 0.3471], ["O", 0.6711, 0.028, 0.068], ["O", 0.2388, 0.0315, 0.1956], ["B", 0.3811, 0.722, 0.1318], ["B", 0.7377, 0.4, 0.3245], ["O", 0.5446, 0.1306, 0.8384], ["O", 0.7547, 0.2768, 0.9007], ["O", 0.6428, 0.537, 0.5827], ["O", 0.5401, 0.5314, 0.3775], ["O", 0.6188, 0.6778, 0.7858], ["O", 0.0381, 0.6345, 0.8343], ["O", 0.1327, 0.8633, 0.1866], ["B", 0.3565, 0.5108, 0.1719], ["Nb", 0.8064, 0.7983, 0.3005], ["O", 0.9847, 0.0053, 0.5036], ["O", 0.8356, 0.4345, 0.0515], ["O", 0.9157, 0.9114, 0.3309], ["O", 0.5098, 0.8833, 0.8907], ["O", 0.8692, 0.0062, 0.0772], ["O", 0.2893, 0.4348, 0.2229], ["Nb", 0.533, 0.4236, 0.5031], ["Nb", 0.9409, 0.2836, 0.3751], ["Nb", 0.027, 0.6207, 0.4354], ["O", 0.7084, 0.5016, 0.278], ["O", 0.7163, 0.8374, 0.432], ["O", 0.1015, 0.8231, 0.8857], ["O", 0.0596, 0.0452, 0.1207], ["Nb", 0.6993, 0.4452, 0.9467], ["O", 0.538, 0.968, 0.1923], ["B", 0.9072, 0.7238, 0.6232], ["O", 0.1907, 0.6091, 0.5412], ["O", 0.4173, 0.1878, 0.2346], ["O", 0.1243, 0.5787, 0.3139], ["O", 0.2993, 0.5432, 0.7523], ["O", 0.2579, 0.797, 0.3365], ["Nb", 0.9637, 0.3523, 0.031], ["B", 0.5258, 0.3926, 0.1215], ["O", 0.0923, 0.7761, 0.4379], ["Nb", 0.1422, 0.9561, 0.8078], ["Nb", 0.5309, 0.7091, 0.92], ["B", 0.234, 0.8234, 0.2274], ["O", 0.1061, 0.4313, 0.6679], ["O", 0.6523, 0.441, 0.7952], ["Nb", 0.7932, 0.6957, 0.0058], ["Nb", 0.157, 0.4193, 0.3085], ["O", 0.4612, 0.5541, 0.8865], ["B", 0.629, 0.5698, 0.326], ["O", 0.8846, 0.2686, 0.5185], ["O", 0.4624, 0.3111, 0.3944], ["Nb", 0.7254, 0.2303, 0.5325], ["Nb", 0.6997, 0.1499, 0.8241], ["O", 0.7707, 0.0322, 0.9017], ["O", 0.7162, 0.8924, 0.2083], ["O", 0.8572, 0.466, 0.6921], ["Nb", 0.7172, 0.5765, 0.7189], ["B", 0.3779, 0.6011, 0.8201], ["O", 0.0817, 0.2719, 0.3077], ["O", 0.0041, 0.3941, 0.8829], ["B", 0.4752, 0.2812, 0.2856], ["O", 0.5468, 0.3326, 0.2167], ["O", 0.3304, 0.626, 0.1712], ["O", 0.5904, 0.3729, 0.0313], ["Nb", 0.9944, 0.4936, 0.7565], ["B", 0.1995, 0.8086, 0.4366], ["O", 0.298, 0.9959, 0.8104], ["B", 0.6428, 0.962, 0.1567], ["B", 0.0225, 0.7378, 0.8933], ["B", 0.6235, 0.7722, 0.4082], ["O", 0.8177, 0.699, 0.6826], ["O", 0.4062, 0.4671, 0.5735], ["O", 0.0621, 0.4107, 0.1359], ["O", 0.5223, 0.7862, 0.4496], ["B", 0.9584, 0.0802, 0.0841], ["O", 0.9319, 0.7558, 0.9549], ["O", 0.6939, 0.3664, 0.4223], ["Nb", 0.245, 0.4864, 0.603], ["O", 0.0734, 0.0705, 0.8668], ["O", 0.3997, 0.0469, 0.0309], ["O", 0.4023, 0.9956, 0.3643], ["O", 0.4709, 0.7272, 0.0699], ["B", 0.7706, 0.0194, 0.0181], ["O", 0.0825, 0.9302, 0.6587], ["O", 0.9811, 0.6363, 0.599], ["O", 0.6482, 0.688, 0.3211], ["O", 0.2256, 0.3999, 0.4508], ["O", 0.2659, 0.8524, 0.5264], ["O", 0.9436, 0.1935, 0.0568], ["O", 0.6494, 0.5937, 0.008], ["Nb", 0.3964, 0.034, 0.2052], ["O", 0.9197, 0.8329, 0.5857], ["O", 0.7466, 0.149, 0.6785], ["O", 0.808, 0.5698, 0.8851], ["O", 0.4475, 0.4757, 0.1163], ["O", 0.5923, 0.3019, 0.5895], ["O", 0.8276, 0.7024, 0.1634]]}, "run_times": ["r²SCAN and HSE06 on the channel's crystal in our DFT code (4 atoms): 11 s on 16 vCPUs (Intel Xeon).", "melt and quench of the insulator on the channel with PET-MAD, 10 runs (291 atoms): 758 to 3,425 s each on 16 vCPUs (AMD EPYC, Intel Xeon).", "r²SCAN relaxation of the stack in our DFT code, 10 runs (381 atoms): 578 to 895 s each on 16 vCPUs (Intel Xeon).", "melt, quench and vibrations of the glass with PET-MAD, on its energy's gradient, 6 runs (108 atoms): 3,241 to 3,745 s each on 4 vCPUs (AMD EPYC).", "r²SCAN relaxation of the glass in our DFT code, 6 runs (108 atoms): 176 to 920 s each on 16 vCPUs (AMD EPYC, Intel Xeon).", "levels of the glass in our DFT code, once with HSE06 and twice with dielectric-dependent PBE0, 6 runs (108 atoms): 249 to 489 s each on 16 vCPUs (AMD EPYC, Intel Xeon)."]}